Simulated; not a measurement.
{"formula": "Cu4SnP10", "space_group": "R3m", "property": "point defect", "of": {"defect": "Ge on P's site", "site": ["P", "9b", 0.1713, 0.8287, 0.3326]}, "method": {"name": "HSE06 supercell at one k-point, with the atoms held where r²SCAN left them after a search in PBEsol, and corrected for its size", "program": "VASP 6.6.1, with our DFT code for the band gap and the permittivities, our DFT code for the step to the valence-band top, and pydefect 0.10.1 for the correction", "known_error": "Only two deep acceptors' levels were checked, which were 0.06 and 0.13 eV deeper than measured. Any check of this hybrid's levels against measurement, here or in the notes, used r²SCAN's step from the supercell's highest filled level to the valence-band top. None was repeated with the hybrid's own step, which is used here. That step is calculated in our DFT code, and is taken to be the same in VASP."}, "notes": ["Only the nearest neighbours are listed, so longer bonds may be left out."], "caution": "Some of these results are doubtful; see the notes after them.", "structure": {"cell": {"a": 7.276, "c": 17.762}, "sites": [["Cu", "3a", 0, 0, 0], ["Cu", "9b", 0.1632, 0.8368, 0.2067], ["Sn", "3a", 0, 0, 0.4279], ["P", "3a", 0, 0, 0.873], ["P", "9b", 0.1631, 0.8369, 0.832], ["P", "9b", 0.1647, 0.8353, 0.7092], ["P", "9b", 0.1713, 0.8287, 0.3326]], "relaxed_in": "r²SCAN", "starting_structure": "a calculated one from the Materials Project"}, "values": {"host_band_gap_eV": 1.04, "stable_charges": [0, -1], "further_charges_may_be_stable": true, "transition_levels": [{"charges": "0/-1", "above_valence_band_eV": null, "below_conduction_band_eV": null}]}, "ground_state": {"method": "r²SCAN", "program": "our DFT code", "energy_above_hull_meV_per_atom": 0, "magnetic_order": "none"}, "notes_on_the_results": {"notes": ["Charges from +1 to −1 were calculated, in a supercell of 60 atoms whose images lie 10.3 Å apart. There, at one mean-value k-point, away from Γ, VASP relaxed ten defect structures with PBEsol, and then, with r²SCAN, the best at each charge that the defect held. A relaxation stops, often at its first step in the second functional, once it is predicted to gain under 4 meV more in the first or 8 meV in the second, and that gain is counted. One that runs out of steps may have up to 50 meV left. The size correction (after Kumagai and Oba) uses a static permittivity of 15.1 to 16.4 by axis. Of three sites it is on the one that is lowest at a charge of −1, by 0.49 and 0.61 eV in PBEsol. Its other charges were started only there, and on another site its levels may differ. Of the four sites that P has, only three were calculated.", "VASP then ran HSE06 on three of the defect's structures and on the perfect cell, with the atoms held. Those are the states that were stable in r²SCAN or might become so, and the hybrid hasn't tested any other charge. The valence-band top is the perfect cell's highest level, moved by HSE06's own step from its k-point to the true top, and the gap of 1.0 eV is HSE06's by our DFT code. These values leave out spin–orbit coupling, which hardly changes the ground state's gap. The step from the perfect cell's highest filled level to the valence-band top is 0.20 eV, by two HSE06 runs in our DFT code on r²SCAN's structures: the perfect supercell at its one k-point, and the crystal's own cell on a k-mesh. Having only one k-point shifts that level, usually downwards through the exact exchange, and counting the step from it cancels that error.", "A carrier is widely spread in the hybrid. In so small a cell its exchange with itself and the size correction then make its level too deep, so that isn't settled. In our tests such acceptors came out 0.15 to 0.35 eV deeper than measured.", "A charge of +1 isn't counted, since its last carriers are probably the band's own, which only so small a cell holds near the defect.", "As the Fermi level rises through the gap, the defect's charge seems to go from +1 to 0, then −1. (+1/0) isn't settled, and came out 0.17 eV above the valence-band top and 0.88 eV below the conduction-band bottom. (0/−1) isn't settled, and came out 0.40 eV above the valence-band top and 0.64 eV below the conduction-band bottom.", "Counting from the valence-band top, the study from r²SCAN's energies, in the same gap, has (0/−1) at 0.19 eV.", "At a charge of −1, it has 2 P at 2.32 Å, 1 Cu at 2.33 Å and 1 Sn at 2.78 Å, where P had 2 P at 2.20 Å, 1 Cu at 2.24 Å and 1 Sn at 2.74 Å. At a charge of 0, with one unpaired electron and 41% of the atoms' spin on one Ge and one Cu, it has 2 P at 2.33 Å, 1 Cu at 2.39 Å and 1 Sn at 2.77 Å, where P had 2 P at 2.20 Å, 1 Cu at 2.24 Å and 1 Sn at 2.74 Å. At a charge of +1, it has 2 P at 2.33 Å, 1 Cu at 2.46 Å and 1 Sn at 2.75 Å, where P had 2 P at 2.20 Å, 1 Cu at 2.24 Å and 1 Sn at 2.74 Å.", "At a charge of +1 and 0 a carrier has a wide orbital, which in so small a cell gains up to 0.12 eV too much by exchange with itself, so it may be bound that much less.", "The remaining notes are on the crystal's structure and ground state.", "At its size, the gap in r²SCAN is typically 20 to 40% too narrow, by our tests, and can be under half the real one."]}, "run_times": {"this_property": ["Our DFT code, r²SCAN single point (15 atoms, 50 k-points): 9 s on 4 vCPUs (Intel Xeon Platinum 8488C).", "Our DFT code, HSE06 single point with band energies (15 atoms, 4×4×4 k-mesh, bands at 2 k-points): 75 s on 16 vCPUs (AMD EPYC).", "Our DFT code, r²SCAN single point with band energies (15 atoms, 4×4×4 k-mesh, bands at 4 k-points): 8 s on 4 vCPUs (AMD EPYC).", "Our DFT code, r²SCAN DFPT Γ-point phonons, permittivity and Born charges with their ground state (15 atoms, 108 k-points, 6×6×6 k-mesh for the density and further k-points of its own for the field's response): 2.6 min on 16 vCPUs (AMD EPYC).", "pydefect, finite-size charge corrections, 12 runs: 2 to 3 s each on 4 vCPUs (AMD EPYC), summing to 30 s.", "Our DFT code, HSE06 single point of the perfect supercell for the step to the valence-band top (60 atoms, 1 k-point): 10 s on 16 vCPUs (Intel Xeon).", "Our DFT code, HSE06 single point with band edges for the step to the valence-band top (15 atoms, 125 k-points): 35 s on 16 vCPUs (Intel Xeon).", "Its runs, timed or not, include those on the perfect crystal, and the semilocal search for the defect's structures."]}}